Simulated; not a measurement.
{"fragment": "SiClI", "formula": "SiClI", "face": "NiSi(010)", "about": "Part of a network of reactions for the thermal atomic layer deposition of NiSi on itself. The slab was cut from the crystal at rev-vdW-DF2's lattice (a = 5.156, b = 3.364, c = 5.600 Å), and is 6.7 Å thick, with its lowest 40% of atoms held and Ni and Si outermost. In rev-vdW-DF2 its surface energy is 16% above that of the lowest face that was tried, (111), at chemical potentials midway between those of the film's equilibria with its two neighbouring solids. In rev-vdW-DF2's tests of this slab with Cl, CO and an adatom, a finer k-mesh than the energies' moved an energy of adsorption by up to 0.01 eV (0.9%), a wider cell (where the site was the same) by 0.05 eV (3.9%), and more held layers by 0.03 eV (2.3%), where the percentages are of those energies' mean size. Large adsorbates in the wide cell also shift the top atoms sideways, by up to 0.5 Å, which those tests don't cover. ", "method": "Plane-wave PAW DFT. rev-vdW-DF2 made the structures and vibrations, from starts that learned potentials proposed, and r²SCAN+rVV10, optB88-vdW and RPBE are single points on those structures. optB88-vdW is close kin to rev-vdW-DF2, so their agreement shows little, and RPBE has no dispersion, so it binds large fragments too weakly. A star marks what is adsorbed. Each fragment is alone in its cell on a clean face, where a film that grows is crowded and rough. Energies are electronic, with no zero-point energy unless they say so. The slab is Ni40Si40, with its lowest 32 atoms held, in a cell of 1.16 nm² by 22.5 Å, with a dipole correction. Its k-mesh is 2×2 shifted for structures and 3×3 shifted for energies, which are extrapolated from a Gaussian smearing of 0.2 eV. Each energy had a search for lower electronic states. rev-vdW-DF2's also tested for a magnet, and the other methods have spin only where it found one. Free molecules and solids were relaxed in rev-vdW-DF2 too, in cells and meshes of their own, and each method has one cutoff for them and the slab. Atoms count as bonded within 1.22 times the sum of their covalent radii plus 0.1 Å, and hollows of different stacking aren't told apart. Wavenumbers are with the slab held still, so by the reduced mass the stretch of a bond to one of its atoms is too low, by up to about half where that atom is much the lighter.", "search": "The learned potential PET-MAD relaxed 112 starts, which were made by docking it at random sites. It then tried 64 changes to the lowest. Another learned potential relaxed 144 more starts. DFT relaxed 4 of the proposed structures.", "known_errors": ["Against 9 binding energies of H, O and small molecules on Ru, Rh and Ir, derived from measurements, the mean absolute error was 0.33 eV (29% of the mean size) in rev-vdW-DF2, 0.49 (43%) in r²SCAN+rVV10, 0.33 (29%) in optB88-vdW and 0.29 (25%) in RPBE. In rev-vdW-DF2, all of them were too strong. RPBE's error is mostly that of NH₃ and two alkanes, which it binds too weakly or not at all. In rev-vdW-DF2, 7 differences between them of over 0.2 eV (0.61 on average) were 25% off, and 100% had the right sign. So rev-vdW-DF2 missed our pass mark (0.2 eV and 25%, with differences under 50% off and 85% right in sign). Trends between faces are barely tested. No measured case had a halogen, a precursor or a large ligand, or was on Mo or a compound.", "A random 75 early fragments were searched again, about three times as hard and from another seed. In rev-vdW-DF2 that found a state over 0.1 eV lower (3% of a mean formation energy) in 6 of them, by at most 0.8 eV. The larger ones among them had had about 50 to 65 starts on PET-MAD, where later ones have 112."], "first_starts_that_became_something_else_on_PET-MAD": {"SiCl* + I*": 36, "SiI* + Cl*": 15, "Cl* + I* + Si*": 11}, "formation_energy_eV": {"reaction": "HCl(g) + SiH4(g) + HI(g) → SiClI* + 3 H2(g)", "rev-vdW-DF2": -3.07, "r²SCAN+rVV10": -3.31, "optB88-vdW": -3.06, "RPBE": -2.13, "range": "1.18 eV, 41% of their mean size (0.25 eV without RPBE)", "signs": "agree"}, "in_rev-vdW-DF2": {"bonded": "Si to 2 Si; I to 1 Ni", "bonds_to_the_slab_Å": {"Si2–Si(s)": [2.33, 2.36], "I3–Ni(s)": [2.67]}, "own_bonds_Å": {"Cl1–Si2": 2.08, "Si2–I3": 2.57}, "bader_charge_e": -0.21, "bader_charges_e": {"Cl1": -0.73, "Si2": 0.86, "I3": -0.34}, "work_function_eV": {"clean": 5.01, "with_it": 4.99}, "d_band_centre_of_the_bonded_atoms_when_clean_eV": -1.77, "largest_move_of_a_slab_atom_Å": 0.27, "wavenumbers_cm-1": "37 48 63 81 89 170 292 325 515", "poses_and_their_eV_above_it_on_the_structures_mesh": [["Si to 2 Si; I to 1 Ni", 0.0], ["Si to 2 Si; I to 1 Ni", 0.13], ["Cl to 1 Ni; Si to 2 Si", 0.19], ["Si to 2 Ni and 1 Si; I to 1 Si", 0.28]], "structure_Å": "Cl1 0.00 0.00 3.27; Si2 -1.13 0.70 1.67; I3 -3.19 1.94 2.58; Si(s) -0.14 2.12 0.07; Si(s) -2.33 -0.43 0.02; Ni(s) -3.91 1.33 0.09"}, "run_times": ["a search for a fragment's poses with the learned potential PET-MAD (83 atoms): 334 s on 16 vCPUs (Intel Xeon).", "relaxations with a learned potential, and not DFT (83 atoms): 20 s on one shared H100.", "rev-vdW-DF2 relaxation of a slab, 5 runs (80 to 83 atoms): 40 to 95 s each on 16 vCPUs (AMD EPYC, Intel Xeon).", "rev-vdW-DF2 single point on a slab, with a search for lower electronic states, 3 runs (80 to 83 atoms): 25 to 288 s each on 16 vCPUs (AMD EPYC, Intel Xeon).", "r²SCAN+rVV10 single point on a slab, with a search for lower electronic states, 2 runs (80 to 83 atoms): 170 to 243 s each on 16 vCPUs (Intel Xeon).", "optB88-vdW single point on a slab, with a search for lower electronic states, 2 runs (80 to 83 atoms): 48 to 64 s each on 16 vCPUs (Intel Xeon).", "RPBE single point on a slab, with a search for lower electronic states, 2 runs (80 to 83 atoms): 28 to 45 s each on 16 vCPUs (AMD EPYC).", "rev-vdW-DF2 force constants of an adsorbate by finite differences in the DFT code (83 atoms): 235 s on 16 vCPUs (AMD EPYC)."]}